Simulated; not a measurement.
{"formula": "Sc4BiSb3", "space_group": "I4/mmm", "property": "vacancy", "of": {"defect": "Sb vacancy", "site": ["Sb", "4d", 0, 0.5, 0.25], "charge": 0}, "method": {"name": "r²SCAN+rVV10 supercell, relaxed in a fixed cell", "program": "dft", "known_error": "In 25 pure metals the vacancy's energy was 0.3 eV from the measured one on average and up to 1.1 eV off; no alloy or metallic compound was checked, and of magnetic compounds only two oxides, whose O vacancies were 0.3 and 0.9 eV too high."}, "notes": ["It is in a supercell of 48 atoms that repeats every 11.0 Å.", "In the compound the chemical potential of Sb is at most its element's, and wherever it is lower, the vacancy costs less by as much.", "An element's sites are numbered in the order in which the structure lists them.", "The values leave out spin–orbit coupling."], "structure": {"cell": {"a": 5.892, "c": 11.774}, "sites": [["Sc", "4c", 0, 0.5, 0], ["Sc", "4e", 0, 0, 0.2529], ["Bi", "2a", 0, 0, 0], ["Sb", "2b", 0, 0, 0.5], ["Sb", "4d", 0, 0.5, 0.25]], "relaxed_in": "r²SCAN+rVV10", "starting_structure": "a calculated one from the Alexandria database"}, "values": {"formation_energy_with_its_atom_put_in_its_element_eV": 3.45, "the_same_with_no_atom_moved_eV": 3.51, "element_as": "rhombohedral Sb (space group R-3m)", "change_of_net_moment_muB": 0.0}, "ground_state": {"method": "r²SCAN+rVV10", "program": "dft", "energy_above_hull_meV_per_atom": 5, "magnetic_order": "none"}, "notes_on_the_results": {"notes": ["Of the sites that DFT relaxed, the cheapest is Sb2.", "Relaxing moves the nearest atoms: 6 Sc by 0.06 Å outwards.", "A learned potential (PET-OMat) gave DFT its first guesses, and found no other low minimum by pushing the atoms around this vacancy. Also relaxed: Sb1, 0.02 eV higher (its largest move is Sc's 0.06 Å)."]}, "run_times": {"this_property": ["The learned potential PET-OMat, relaxations of a supercell with a vacancy (47 atoms, 2 defect positions): 25 s on 16 vCPUs (Intel Xeon).", "r²SCAN+rVV10 relaxation in a fixed cell, 3 runs (12 k-points): from 33 s (48 atoms, 3 steps) to 57 s (47 atoms, 4 steps) on 16 vCPUs (AMD EPYC), summing to 2.1 min.", "r²SCAN+rVV10 single point, 9 runs: from 18 s (47 atoms, 12 k-points) to 3.6 min (47 atoms, 140 k-points) on 16 vCPUs (AMD EPYC), summing to 12 min.", "r²SCAN+rVV10 single point (8 atoms, 72 k-points): 17 s on 4 vCPUs (AMD EPYC).", "Together these used 3.8 vCPU-hours.", "Its runs, timed or not, include those on the perfect crystal, but not any shared ones behind its element's energy."]}}